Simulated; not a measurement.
{"series": "Ions by the loss of F from fluorobenzenes, in the gas", "what_changes": "the number of fluorines", "about": "These values are gathered from the members' own records, and the series may have further members that aren't given here. A pair of members is compared in the methods that have both. The methods disagree on it if two put it in opposite orders, each by more than any stated margin, and it's otherwise too close to tell if one is within that margin. Signs are counted likewise. A percentage is null where the mean size is within the margin. Agreement between methods doesn't show that they're right.", "quantities": [{"quantity": "the threshold at 0 K of dissociative attachment, with the electron on what is lost, in eV", "methods_and_checks": ["A threshold is the least energy that an electron has to bring for the parts at rest, with no barrier or resonance calculated, and a negative one means that the step gives out energy. Single points in PySCF, in a triple-zeta basis with diffuse functions (quadruple zeta for CCSD(T)), on ωB97X-D3(BJ) structures, with a shared spin–orbit shift and, unless the value is vertical, zero-point energy. A member may never have been made. Each ion has the lowest form that any start reached. Other isomers weren't searched for, and may lie lower. Thresholds of attachment aren't checked against measurements."], "members": [{"member": "e⁻ + C6H5F → Ph + F⁻", "ωB97M-V": 2.18, "PBE0-D3(BJ)": 2.15, "r²SCAN-D4": 2.03, "B2GP-PLYP-D3(BJ)": 2.05, "CCSD(T)": 2.06}, {"member": "e⁻ + 1,4-C6H4F2 → C6H4F (SMILES Fc1cc[c]cc1) + F⁻", "ωB97M-V": 2.17, "PBE0-D3(BJ)": 2.14, "r²SCAN-D4": 2.01, "B2GP-PLYP-D3(BJ)": 2.04, "CCSD(T)": 2.05}, {"member": "e⁻ + 1,3,5-C6H3F3 → C6H3F2 (SMILES Fc1c[c]cc(F)c1) + F⁻", "ωB97M-V": 2.15, "PBE0-D3(BJ)": 2.12, "r²SCAN-D4": 1.99, "B2GP-PLYP-D3(BJ)": 2.02, "CCSD(T)": 2.03}, {"member": "e⁻ + 1,2,4,5-C6H2F4 → C6H2F3 (SMILES Fc1[c]cc(F)c(F)c1) + F⁻", "ωB97M-V": 2.07, "PBE0-D3(BJ)": 2.04, "r²SCAN-D4": 1.92, "B2GP-PLYP-D3(BJ)": 1.96, "CCSD(T)": 1.96}, {"member": "e⁻ + C6HF5 → C6HF4 (SMILES Fc1[c]cc(F)c(F)c1F) + F⁻", "ωB97M-V": 2.04, "PBE0-D3(BJ)": 2.01, "r²SCAN-D4": 1.88, "B2GP-PLYP-D3(BJ)": 1.93}, {"member": "e⁻ + C6F6 → C6F5 + F⁻", "ωB97M-V": 1.97, "PBE0-D3(BJ)": 1.94, "r²SCAN-D4": 1.81, "B2GP-PLYP-D3(BJ)": 1.86, "CCSD(T)": 1.86}], "agreement": {"margin": 0.05, "all methods": {"on_each_member's_sign": {"agree": 6, "disagree": 0}, "on_each_pair's_order": {"agree": 11, "disagree": 0, "too_close_to_tell": 4}}, "PBE0-D3(BJ) against ωB97M-V": {"on_each_member's_sign": {"agree": 6, "disagree": 0}, "on_each_pair's_order": {"agree": 11, "disagree": 0, "too_close_to_tell": 4}, "mean_difference": -0.03, "mean_absolute_difference_as_percent_of_the_mean_size": 1.4, "mean_absolute_difference_in_changes_between_members_as_percent_of_their_mean_size": 0.0}, "r²SCAN-D4 against ωB97M-V": {"on_each_member's_sign": {"agree": 6, "disagree": 0}, "on_each_pair's_order": {"agree": 11, "disagree": 0, "too_close_to_tell": 4}, "mean_difference": -0.157, "mean_absolute_difference_as_percent_of_the_mean_size": 7.5, "mean_absolute_difference_in_changes_between_members_as_percent_of_their_mean_size": 5.3}, "B2GP-PLYP-D3(BJ) against ωB97M-V": {"on_each_member's_sign": {"agree": 6, "disagree": 0}, "on_each_pair's_order": {"agree": 11, "disagree": 0, "too_close_to_tell": 4}, "mean_difference": -0.12, "mean_absolute_difference_as_percent_of_the_mean_size": 5.7, "mean_absolute_difference_in_changes_between_members_as_percent_of_their_mean_size": 11.8}, "CCSD(T) against ωB97M-V": {"on_each_member's_sign": {"agree": 5, "disagree": 0}, "on_each_pair's_order": {"agree": 7, "disagree": 0, "too_close_to_tell": 3}, "mean_difference": -0.116, "mean_absolute_difference_as_percent_of_the_mean_size": 5.5, "mean_absolute_difference_in_changes_between_members_as_percent_of_their_mean_size": 5.8}}}, {"quantity": "the threshold at 0 K of dissociative ionisation, in eV", "methods_and_checks": ["A threshold is the least energy that an electron has to bring for the parts at rest, with no barrier or resonance calculated, and a negative one means that the step gives out energy. Single points in PySCF, in a triple-zeta basis with diffuse functions (quadruple zeta for CCSD(T)), on ωB97X-D3(BJ) structures, with a shared spin–orbit shift and, unless the value is vertical, zero-point energy. A member may never have been made. Each ion has the lowest form that any start reached. Other isomers weren't searched for, and may lie lower. The check that follows covers only the members that are marked as within it. On 16 measured thresholds of dissociative ionisation (of halomethanes, three hydrides and three carbonyls), ωB97M-V is off by a mean of 0.25 eV (2.1%), which passes the limit of 3% that was set beforehand, as do its trends."], "members": [{"member": "e⁻ + C6H5F → Ph⁺ + F + 2 e⁻", "note": "It's within the check.", "ωB97M-V": 13.6, "PBE0-D3(BJ)": 13.62, "r²SCAN-D4": 13.55, "B2GP-PLYP-D3(BJ)": 13.57, "CCSD(T)": 13.64}, {"member": "e⁻ + 1,4-C6H4F2 → C6H4F⁺ (from the SMILES Fc1cc[c]cc1) + F + 2 e⁻", "note": "It's within the check.", "ωB97M-V": 13.93, "PBE0-D3(BJ)": 13.95, "r²SCAN-D4": 13.9, "B2GP-PLYP-D3(BJ)": 13.92, "CCSD(T)": 13.99}, {"member": "e⁻ + 1,3,5-C6H3F3 → C6H3F2⁺ (from the SMILES Fc1c[c]cc(F)c1) + F + 2 e⁻", "note": "It's within the check.", "ωB97M-V": 14.32, "PBE0-D3(BJ)": 14.31, "r²SCAN-D4": 14.23, "B2GP-PLYP-D3(BJ)": 14.29, "CCSD(T)": 14.33}, {"member": "e⁻ + 1,2,4,5-C6H2F4 → C6H2F3⁺ (from the SMILES Fc1[c]cc(F)c(F)c1) + F + 2 e⁻", "note": "It's within the check.", "ωB97M-V": 14.57, "PBE0-D3(BJ)": 14.37, "r²SCAN-D4": 14.21, "B2GP-PLYP-D3(BJ)": 14.55, "CCSD(T)": 14.66}, {"member": "e⁻ + C6HF5 → C6HF4⁺ (from the SMILES Fc1[c]cc(F)c(F)c1F) + F + 2 e⁻", "note": "It's within the check.", "ωB97M-V": 14.83, "PBE0-D3(BJ)": 14.61, "r²SCAN-D4": 14.43, "B2GP-PLYP-D3(BJ)": 14.8}, {"member": "e⁻ + C6F6 → C6F5⁺ + F + 2 e⁻", "note": "It's within the check. The triplet of C6F5⁺ lies too close to its singlet to be sure of its spin. In ωB97M-V, C6F5⁺ is a mixture of spins (⟨S²⟩ is 1.03, against 0.00 for a pure singlet), and no energy is corrected for that.", "ωB97M-V": 14.94, "PBE0-D3(BJ)": 14.67, "r²SCAN-D4": 14.46, "B2GP-PLYP-D3(BJ)": 14.9, "CCSD(T)": 15.02}], "agreement": {"margin": 0.05, "all methods": {"on_each_member's_sign": {"agree": 6, "disagree": 0}, "on_each_pair's_order": {"agree": 13, "disagree": 0, "too_close_to_tell": 2}}, "PBE0-D3(BJ) against ωB97M-V": {"on_each_member's_sign": {"agree": 6, "disagree": 0}, "on_each_pair's_order": {"agree": 15, "disagree": 0}, "mean_difference": -0.11, "mean_absolute_difference_as_percent_of_the_mean_size": 0.9, "mean_absolute_difference_in_changes_between_members_as_percent_of_their_mean_size": 24.5}, "r²SCAN-D4 against ωB97M-V": {"on_each_member's_sign": {"agree": 6, "disagree": 0}, "on_each_pair's_order": {"agree": 13, "disagree": 0, "too_close_to_tell": 2}, "mean_difference": -0.235, "mean_absolute_difference_as_percent_of_the_mean_size": 1.6, "mean_absolute_difference_in_changes_between_members_as_percent_of_their_mean_size": 37.0}, "B2GP-PLYP-D3(BJ) against ωB97M-V": {"on_each_member's_sign": {"agree": 6, "disagree": 0}, "on_each_pair's_order": {"agree": 15, "disagree": 0}, "mean_difference": -0.0267, "mean_absolute_difference_as_percent_of_the_mean_size": 0.2, "mean_absolute_difference_in_changes_between_members_as_percent_of_their_mean_size": 1.9}, "CCSD(T) against ωB97M-V": {"on_each_member's_sign": {"agree": 5, "disagree": 0}, "on_each_pair's_order": {"agree": 10, "disagree": 0}, "mean_difference": 0.056, "mean_absolute_difference_as_percent_of_the_mean_size": 0.4, "mean_absolute_difference_in_changes_between_members_as_percent_of_their_mean_size": 6.0}}}, {"quantity": "the threshold at 0 K of dissociative attachment, with the electron on what remains, in eV", "methods_and_checks": ["A threshold is the least energy that an electron has to bring for the parts at rest, with no barrier or resonance calculated, and a negative one means that the step gives out energy. Single points in PySCF, in a triple-zeta basis with diffuse functions (quadruple zeta for CCSD(T)), on ωB97X-D3(BJ) structures, with a shared spin–orbit shift and, unless the value is vertical, zero-point energy. A member may never have been made. Each ion has the lowest form that any start reached. Other isomers weren't searched for, and may lie lower. Thresholds of attachment aren't checked against measurements."], "members": [{"member": "e⁻ + C6H5F → Ph⁻ + F", "ωB97M-V": 4.39, "PBE0-D3(BJ)": 4.45, "r²SCAN-D4": 4.46, "B2GP-PLYP-D3(BJ)": 4.34, "CCSD(T)": 4.29}, {"member": "e⁻ + 1,4-C6H4F2 → C6H4F⁻ (from the SMILES Fc1cc[c]cc1) + F", "ωB97M-V": 4.17, "PBE0-D3(BJ)": 4.23, "r²SCAN-D4": 4.23, "B2GP-PLYP-D3(BJ)": 4.11, "CCSD(T)": 4.05}, {"member": "e⁻ + 1,3,5-C6H3F3 → C6H3F2⁻ (from the SMILES Fc1c[c]cc(F)c1) + F", "ωB97M-V": 3.8, "PBE0-D3(BJ)": 3.88, "r²SCAN-D4": 3.87, "B2GP-PLYP-D3(BJ)": 3.75, "CCSD(T)": 3.69}, {"member": "e⁻ + 1,2,4,5-C6H2F4 → C6H2F3⁻ (from the SMILES Fc1[c]cc(F)c(F)c1) + F", "ωB97M-V": 3.16, "PBE0-D3(BJ)": 3.25, "r²SCAN-D4": 3.24, "B2GP-PLYP-D3(BJ)": 3.1, "CCSD(T)": 3.07}, {"member": "e⁻ + C6HF5 → C6HF4⁻ (from the SMILES Fc1[c]cc(F)c(F)c1F) + F", "ωB97M-V": 2.85, "PBE0-D3(BJ)": 2.93, "r²SCAN-D4": 2.9, "B2GP-PLYP-D3(BJ)": 2.78}, {"member": "e⁻ + C6F6 → C6F5⁻ + F", "ωB97M-V": 2.08, "PBE0-D3(BJ)": 2.16, "r²SCAN-D4": 2.11, "B2GP-PLYP-D3(BJ)": 2.0, "CCSD(T)": 1.99}], "agreement": {"margin": 0.05, "all methods": {"on_each_member's_sign": {"agree": 6, "disagree": 0}, "on_each_pair's_order": {"agree": 15, "disagree": 0}}, "PBE0-D3(BJ) against ωB97M-V": {"on_each_member's_sign": {"agree": 6, "disagree": 0}, "on_each_pair's_order": {"agree": 15, "disagree": 0}, "mean_difference": 0.075, "mean_absolute_difference_as_percent_of_the_mean_size": 2.2, "mean_absolute_difference_in_changes_between_members_as_percent_of_their_mean_size": 1.3}, "r²SCAN-D4 against ωB97M-V": {"on_each_member's_sign": {"agree": 6, "disagree": 0}, "on_each_pair's_order": {"agree": 15, "disagree": 0}, "mean_difference": 0.06, "mean_absolute_difference_as_percent_of_the_mean_size": 1.8, "mean_absolute_difference_in_changes_between_members_as_percent_of_their_mean_size": 2.0}, "B2GP-PLYP-D3(BJ) against ωB97M-V": {"on_each_member's_sign": {"agree": 6, "disagree": 0}, "on_each_pair's_order": {"agree": 15, "disagree": 0}, "mean_difference": -0.0617, "mean_absolute_difference_as_percent_of_the_mean_size": 1.8, "mean_absolute_difference_in_changes_between_members_as_percent_of_their_mean_size": 1.3}, "CCSD(T) against ωB97M-V": {"on_each_member's_sign": {"agree": 5, "disagree": 0}, "on_each_pair's_order": {"agree": 10, "disagree": 0}, "mean_difference": -0.102, "mean_absolute_difference_as_percent_of_the_mean_size": 2.9, "mean_absolute_difference_in_changes_between_members_as_percent_of_their_mean_size": 1.4}}}]}